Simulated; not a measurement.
{"formula": "CdCN3H6Br3", "space_group": "C2/c", "property": "spin–orbit splittings at the band edges", "method": {"name": "r²SCAN with spin–orbit coupling", "program": "dft", "known_error": "In our tests on 11 semiconductors with no atom heavier than tellurium, r²SCAN's split-off energies were typically 5% under the measured ones (in Carrier and Wei, arXiv:cond-mat/0403409), while its gaps are usually too narrow, and its spin splittings have had only one test against measurement (Sakano et al., arXiv:1205.3005)."}, "notes": ["The bands, and so the gap, were made self-consistent with spin–orbit coupling, with no atom moved.", "The crystal has an inversion, which with time reversal keeps every level twofold, so no band's spins are split.", "The remaining notes are on the crystal's structure and ground state.", "The gap in r²SCAN+rVV10 is typically 20 to 30% too narrow, by our tests."], "values": {"r²SCAN_gap_without_the_coupling_eV": 3.84, "r²SCAN_gap_with_the_coupling_eV": 3.81, "valence_top_at": "Γ", "conduction_bottom_at": "Γ", "valence_spin_splitting_meV": 0, "valence_spin_splitting_coefficient_α_eV_Å": 0, "conduction_spin_splitting_meV": 0, "conduction_spin_splitting_coefficient_α_eV_Å": 0}, "structure": {"cell": {"a": 7.485, "b": 16.023, "c": 7.387, "beta": 109.73}, "sites": [["Cd", "4e", 0, 0.0493, 0.25], ["C", "4e", 0, 0.6855, 0.25], ["N", "4e", 0, 0.7685, 0.25], ["N", "8f", 0.0191, 0.3561, 0.9109], ["H", "8f", 0.0074, 0.1997, 0.8701], ["H", "8f", 0.0243, 0.3254, 0.0321], ["H", "8f", 0.0347, 0.4187, 0.9151], ["Br", "4e", 0, 0.2108, 0.25], ["Br", "8f", 0.2376, 0.0449, 0.6461]], "relaxed_in": "r²SCAN+rVV10", "starting_structure": "a calculated one from the Materials Project"}, "ground_state": {"method": "r²SCAN+rVV10", "program": "dft", "energy_above_hull_meV_per_atom": 20, "magnetic_order": "none"}, "notes_on_the_results": {"notes": ["Without the coupling, neither edge is a threefold level that lies clear of the other bands, so no split-off energy is given."]}, "run_times": {"this_property": ["r²SCAN single point (28 atoms, 3×3×3 k-mesh): 15 s on 4 vCPUs (AMD EPYC).", "r²SCAN single point (28 atoms, 108 k-points): 10 s on 16 vCPUs (AMD EPYC).", "r²SCAN single point with band energies, 3 runs (28 atoms, 3×3×3 k-mesh): from 8 s (bands at 15 k-points) to 13 s (bands at 81 k-points) on 16 vCPUs (AMD EPYC), summing to 30 s.", "r²SCAN+SOC single point with band energies (28 atoms, 3×3×3 k-mesh, with a search for the band edges over many further k-points): 13 s on 16 vCPUs (AMD EPYC).", "Together these used 15 vCPU-minutes."]}}